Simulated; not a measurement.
{"film": "organosilicate glass (SiCOH) with two methyl groups to three Si", "guest": "Cd", "charge": "0", "method": "Plane-wave PAW DFT in our DFT code, at Γ, in fixed periodic cells with one added atom of the guest. Many starts were proposed by a learned potential, and r²SCAN found every structure here, with a cutoff of 330 eV, coarse grids and a held total spin. Energies are single points at those structures, with a free spin and the program's search for lower electronic states, in r²SCAN, r²SCAN+rVV10 and PBEsol at 570 eV, and in HSE06 and DD-PBE0 at 510 eV. (The cutoffs are smooth, and the program's warnings quote their upper ends, 10% higher.) Another method may prefer another site, spin or path than r²SCAN's. DD-PBE0 is PBE0 with 1/ε∞ of exact exchange, here 0.48. A full shell with a wide gap was tested for a magnetic state only in r²SCAN. There is no spin–orbit coupling, and no thermal or zero-point term. A cell's highest filled and lowest empty Kohn–Sham levels are given where they lie at the guest, shifted for its images, which can put them outside the gap.", "cells": "The film is modelled by 5 periodic cells, with no surface, which were chosen from 12 for a low energy and a wide gap. Each was built from chosen groups, with no dangling bond, by Wooten, Winer and Weaire's bond switching on our own rough springs, at a chosen 1.45 g/cm³, so its chemistry is assumed, and a deposited film has more defects. The learned potential PET-MAD-S 1.6 then relaxed each, with or without a brief anneal, and kept whichever of 50 or more local disturbances lowered it, and r²SCAN+rVV10 relaxed it to zero stress. This record uses 4 of them.", "check_against_measurements": "This film and charge haven't been checked. In the method's main check, which it missed, singly charged ions' barriers in SiO₂ and As₂Se₃ were about a quarter too low. Six looser comparisons were from 56% too low to 31% too high, and four disputed or doubtful measurements were missed by factors of 2 to 9.", "known_errors": "Cells' barriers scatter by a median 21% of their mean. A missed chain leaves a barrier too high, and a missed site too low. Searched twice as hard from another seed, 11 barriers under 2.8 eV moved by a mean of 7% (37% at worst). Higher ones are usually too high: 11 moved by a mean of 12% (39% at worst), mostly downwards. The RPA, at r²SCAN's structures, differed from 113 full shells' barriers by a mean of 4%, and VASP's r²SCAN from 14 barriers by 1%. In cells four times as large, 9 barriers at charge +1 moved by a mean of 1.4%, and 3 other saddles weren't found again. Real films have rarer and deeper traps, and other defects, than a few small cells do.", "film_alone": {"atoms_in_a_cell": {"Si": 27, "C": 18, "O": 45, "H": 54}, "density_g_per_cm3": 1.6, "r²SCAN_permittivity_at_Γ_as_a_median_of_three_cells": {"static": 3.08, "optical": 2.09}, "gap_at_Γ_eV": {"r²SCAN": 6.3, "r²SCAN+rVV10": 6.16, "PBEsol": 5.66, "HSE06": 7.13, "DD-PBE0": 9.95}}, "definitions": "A cell's barrier is the highest top on the lowest chain of hops found that takes the guest from its lowest site to a site at least 10 Å away, and counts from the lowest site. The search, in r²SCAN, pulled the guest from the low sites in many directions, ran elastic bands between some of them, converged the saddles that mattered, and relaxed to both sides of each. The other methods were run only at the first site and r²SCAN's one or two highest tops, so they can miss their own highest. It's that atom's own barrier, with no field and no other defect. The charge is the whole cell's, and the barrier has no correction for its images. The film's strain energy is that of its atoms as they stand, with the guest taken away, over the untouched film. Its lasting change compares the last site with the first, each emptied and relaxed. Two of the film's atoms count as bonded up to 0.33 Å over their covalent radii's sum, unless both are Si, Ge, B or P and they share two or more N, O or C neighbours. A bond is listed as broken or made only if their distance also changes by over 0.5 Å, and a metal's contacts with metals, Si or Ge aren't listed.", "this_charge's_mean_energy_over_the_stablest_at_mid-gap_eV": {"r²SCAN": 0.0, "HSE06": 0.0}, "mean_barrier_eV": {"r²SCAN": 0.56, "r²SCAN+rVV10": 0.53, "PBEsol": 0.47, "HSE06": 0.65, "DD-PBE0": 0.64}, "methods_spread_percent_of_r²SCAN's": 32, "methods_agree_on_the_cells'_order": false, "rates": {"about": "log₁₀ of the rate a second of such a move, from each method's mean barrier, with an assumed prefactor of 10¹³ a second, no field, and the film and the charge unchanged. An error of 0.2 eV is 1.5 powers of ten at 400 °C.", "100 °C": {"r²SCAN": 5.4, "r²SCAN+rVV10": 5.8, "PBEsol": 6.7, "HSE06": 4.2, "DD-PBE0": 4.4, "r²SCAN's_slowest_and_fastest_cells": [0.6, 8.4]}, "400 °C": {"r²SCAN": 8.8, "r²SCAN+rVV10": 9.0, "PBEsol": 9.5, "HSE06": 8.1, "DD-PBE0": 8.2, "r²SCAN's_slowest_and_fastest_cells": [6.1, 10.4]}}, "by_cell": {"cell 1": {"search": "148 pulls and 3 bands met 99 sites and 22 converged saddles, in 10,303 force calls, of which the last 4,182 gained little or nothing.", "barrier_eV": {"r²SCAN": 0.92, "r²SCAN+rVV10": 0.88, "PBEsol": 0.8, "HSE06": 0.98, "DD-PBE0": 0.98}, "r²SCAN": {"lowest_site": {"film's_bonds_changed": "none", "neighbours_Å": "none (the nearest is H at 2.87)", "guest's_Bader_charge_e": 0.1, "cell's_moment_μB": 0, "highest_filled_level": {"over_the_film's_valence_edge_eV": 2.34, "share_on_the_guest": 0.66}, "film's_strain_energy_eV": 0.05, "atoms_within_3.6_Å_of_the_guest_xyz": "H -2.58 -0.57 -1.14; H 1.95 -1.86 1.04; H 1.50 -1.72 -1.84; H 0.95 0.94 2.71; H -2.36 0.18 2.03; O 0.56 3.16 0.39; H -2.39 -2.19 -0.46; H -0.53 2.59 -2.04; O 3.30 0.42 -0.35; C -3.09 -1.36 -0.59; H -3.34 -0.95 0.39"}, "highest_top": {"distance_from_the_lowest_site_Å": 7.7, "film's_bonds_changed_since_then": "none", "neighbours_Å": "none (the nearest is H at 2.53)", "guest's_Bader_charge_e": 0.1, "cell's_moment_μB": 0, "highest_filled_level": {"over_the_film's_valence_edge_eV": 2.48, "share_on_the_guest": 0.59}, "film's_strain_energy_eV": 0.61, "atoms_within_3.6_Å_of_the_guest_xyz": "H -2.53 -0.10 0.03; H 2.14 -1.27 0.57; H -0.90 2.42 0.08; H 0.89 -2.53 0.58; H -0.91 2.01 -1.65; H -1.07 -2.31 -1.28; H 2.64 0.95 0.97; C -0.89 2.83 -0.93; C 1.96 -2.33 0.71; H 2.81 1.90 -0.50; C -3.49 0.21 0.44; H 0.05 3.37 -1.06; C 3.34 1.24 0.18; H 0.34 -1.62 3.17; O -2.03 -2.53 1.55"}, "hops": [{"top_eV": 0.5, "neighbours_at_the_top_Å": "none (the nearest is H at 2.47)", "next_site_eV": 0.11, "neighbours_there_Å": "none (the nearest is H at 2.76)", "guest_moves_Å": 5.9, "film's_largest_move_Å": 0.9, "lesser_sites_passed": 1}, {"top_eV": 0.36, "neighbours_at_the_top_Å": "none (the nearest is H at 2.51)", "next_site_eV": 0.05, "neighbours_there_Å": "none (the nearest is H at 2.91)", "guest_moves_Å": 5.1, "film's_largest_move_Å": 2.8, "lesser_sites_passed": 2}, {"top_eV": 0.34, "neighbours_at_the_top_Å": "none (the nearest is H at 2.58)", "next_site_eV": 0.12, "neighbours_there_Å": "none (the nearest is H at 2.88)", "guest_moves_Å": 4.4, "film's_largest_move_Å": 2.3, "lesser_sites_passed": 1}, {"top_eV": 0.34, "top_is": "the highest point of a pull or a band, as no saddle converged", "neighbours_at_the_top_Å": "none (the nearest is H at 2.47)", "next_site_eV": 0.05, "neighbours_there_Å": "none (the nearest is H at 2.91)", "guest_moves_Å": 4.4, "film's_largest_move_Å": 1.9}, {"top_eV": 0.92, "neighbours_at_the_top_Å": "none (the nearest is H at 2.53)", "next_site_eV": 0.0, "neighbours_there_Å": "none (the nearest is H at 2.88)", "guest_moves_Å": 8.3, "film's_largest_move_Å": 0.8}], "film's_bonds_changed_at_the_end": "none", "lasting_change_in_the_film_eV": 0.0}}, "cell 2": {"search": "185 pulls and 6 bands met 29 sites and 12 converged saddles, in 5,423 force calls, of which the last 3,715 gained little or nothing.", "barrier_eV": {"r²SCAN": 0.34, "r²SCAN+rVV10": 0.37, "PBEsol": 0.26, "HSE06": 0.33, "DD-PBE0": 0.37}, "r²SCAN": {"lowest_site": {"film's_bonds_changed": "none", "neighbours_Å": "none (the nearest is O at 3.24)", "guest's_Bader_charge_e": 0.11, "cell's_moment_μB": 0, "highest_filled_level": {"over_the_film's_valence_edge_eV": 2.79, "share_on_the_guest": 0.74}, "film's_strain_energy_eV": 0.02, "atoms_within_3.6_Å_of_the_guest_xyz": "O 0.04 0.04 3.24; O -2.71 1.81 0.43; H 0.99 2.94 1.13; H -2.22 -1.88 -1.60; O -0.56 0.21 -3.31; H -0.70 -2.55 -2.16; O 3.06 -1.25 0.89; O 1.76 1.34 -2.80"}, "highest_top": {"distance_from_the_lowest_site_Å": 12.0, "film's_bonds_changed_since_then": "none", "neighbours_Å": "none (the nearest is H at 2.80)", "guest's_Bader_charge_e": 0.09, "cell's_moment_μB": 0, "highest_filled_level": {"over_the_film's_valence_edge_eV": 2.47, "share_on_the_guest": 0.69}, "film's_strain_energy_eV": 0.24, "atoms_within_3.6_Å_of_the_guest_xyz": "H -1.13 1.67 1.94; H 0.31 -2.60 -1.14; H 0.21 0.87 2.76; H 1.83 -1.77 -1.46; O -0.99 2.28 -1.70; C 1.16 -2.54 -1.83; C -0.58 1.61 2.88; H -0.98 -1.00 3.12; H 2.02 -1.18 2.56; O 0.67 3.53 -0.16"}, "hops": [{"top_eV": 0.2, "top_is": "a site with next to no barrier beside it", "neighbours_at_the_top_Å": "none (the nearest is H at 2.77)", "next_site_eV": 0.16, "neighbours_there_Å": "none (the nearest is H at 2.77)", "guest_moves_Å": 6.6, "film's_largest_move_Å": 1.4, "lesser_sites_passed": 2}, {"top_eV": 0.32, "neighbours_at_the_top_Å": "none (the nearest is H at 2.72)", "next_site_eV": 0.04, "neighbours_there_Å": "none (the nearest is H at 2.78)", "guest_moves_Å": 4.8, "film's_largest_move_Å": 1.3}, {"top_eV": 0.34, "neighbours_at_the_top_Å": "none (the nearest is H at 2.80)", "next_site_eV": 0.24, "neighbours_there_Å": "none (the nearest is H at 2.71)", "guest_moves_Å": 3.9, "film's_largest_move_Å": 1.2}], "film's_bonds_changed_at_the_end": "none", "lasting_change_in_the_film_eV": 0.0}}, "cell 3": {"search": "132 pulls and 1 bands met 45 sites and 8 converged saddles, in 4,763 force calls, of which the last 3,863 gained little or nothing.", "barrier_eV": {"r²SCAN": 0.59, "r²SCAN+rVV10": 0.55, "PBEsol": 0.51, "HSE06": 0.71, "DD-PBE0": 0.67}, "r²SCAN": {"lowest_site": {"film's_bonds_changed": "none", "neighbours_Å": "none (the nearest is H at 3.02)", "guest's_Bader_charge_e": 0.09, "cell's_moment_μB": 0, "highest_filled_level": {"over_the_film's_valence_edge_eV": 2.02, "share_on_the_guest": 0.71}, "film's_strain_energy_eV": 0.01, "atoms_within_3.6_Å_of_the_guest_xyz": "H 1.86 -2.36 0.29; H -2.99 -0.57 0.18; H 1.86 2.38 1.16; O 0.05 3.13 -1.13; H 0.30 2.71 1.91; H 0.78 -2.68 -1.88; H 3.30 0.43 -0.73; H -1.06 -3.30 -0.11; H -2.80 -1.10 1.85; O -0.96 -0.61 -3.36; H 0.39 -1.87 3.01"}, "highest_top": {"distance_from_the_lowest_site_Å": 10.2, "film's_bonds_changed_since_then": "none", "neighbours_Å": "none (the nearest is H at 2.67)", "guest's_Bader_charge_e": 0.11, "cell's_moment_μB": 0, "highest_filled_level": {"over_the_film's_valence_edge_eV": 2.25, "share_on_the_guest": 0.64}, "film's_strain_energy_eV": 0.34, "atoms_within_3.6_Å_of_the_guest_xyz": "H -1.86 1.90 -0.24; H -2.13 -0.62 1.49; H 1.27 -1.95 -1.35; H 0.46 -1.10 -2.68; H 2.29 1.67 1.19; H 1.75 -2.43 0.92; O -0.12 1.58 2.88; H 2.91 0.06 1.54; C 1.13 -1.93 -2.43; H -1.77 2.08 -2.00; C 2.59 1.00 1.99; C -2.43 2.16 -1.14; Si 1.24 0.74 3.22; O 0.84 -0.84 3.38"}, "hops": [{"top_eV": 0.38, "top_is": "the highest point of a pull or a band, as no saddle converged", "neighbours_at_the_top_Å": "none (the nearest is H at 2.63)", "next_site_eV": 0.11, "neighbours_there_Å": "none (the nearest is H at 2.87)", "guest_moves_Å": 4.1, "film's_largest_move_Å": 2.3}, {"top_eV": 0.36, "top_is": "the highest point of a pull or a band, as no saddle converged", "neighbours_at_the_top_Å": "none (the nearest is H at 2.54)", "next_site_eV": 0.27, "neighbours_there_Å": "none (the nearest is H at 2.83)", "guest_moves_Å": 4.8, "film's_largest_move_Å": 1.6}, {"top_eV": 0.59, "neighbours_at_the_top_Å": "none (the nearest is H at 2.67)", "next_site_eV": 0.05, "neighbours_there_Å": "none (the nearest is H at 3.15)", "guest_moves_Å": 6.2, "film's_largest_move_Å": 1.8, "lesser_sites_passed": 1}], "film's_bonds_changed_at_the_end": "none", "lasting_change_in_the_film_eV": 0.06}}, "cell 4": {"search": "162 pulls and 10 bands met 23 sites and 2 converged saddles, in 5,307 force calls, of which the last 3,915 gained little or nothing.", "barrier_eV": {"r²SCAN": 0.38, "r²SCAN+rVV10": 0.3, "PBEsol": 0.33, "HSE06": 0.57, "DD-PBE0": 0.54}, "r²SCAN": {"lowest_site": {"film's_bonds_changed": "none", "neighbours_Å": "none (the nearest is H at 3.26)", "guest's_Bader_charge_e": 0.07, "cell's_moment_μB": 0, "highest_filled_level": {"over_the_film's_valence_edge_eV": 1.68, "share_on_the_guest": 0.76}, "film's_strain_energy_eV": 0.0, "atoms_within_3.6_Å_of_the_guest_xyz": "H 3.16 0.29 0.76; H -3.05 1.05 -0.72; H -0.77 -3.02 1.10; H 0.22 -0.81 -3.31; H 0.27 1.36 3.13; H 2.95 0.39 -1.89; H -3.18 -0.36 1.55; H -1.52 -0.56 -3.17"}, "highest_top": {"distance_from_the_lowest_site_Å": 5.8, "film's_bonds_changed_since_then": "none", "neighbours_Å": "none (the nearest is H at 2.76)", "guest's_Bader_charge_e": 0.11, "cell's_moment_μB": 0, "highest_filled_level": {"over_the_film's_valence_edge_eV": 2.57, "share_on_the_guest": 0.65}, "film's_strain_energy_eV": 0.14, "atoms_within_3.6_Å_of_the_guest_xyz": "H -1.46 0.58 -2.26; H 2.29 -1.14 -1.16; H 2.29 0.49 1.61; O -2.15 -0.18 2.07; H -2.44 -1.79 0.05; H -0.15 2.76 1.34; H 1.40 -2.67 -1.15; H 2.33 2.16 1.04; O -3.08 1.33 0.14; C 2.06 -2.04 -1.74; H -1.24 2.32 -2.22; C 2.40 1.53 1.93; C -1.96 1.53 -2.45; H 1.56 1.75 2.59; O -0.26 -1.16 -3.33"}, "hops": [{"top_eV": 0.38, "top_is": "a site with next to no barrier beside it", "neighbours_at_the_top_Å": "none (the nearest is H at 2.76)", "next_site_eV": 0.22, "neighbours_there_Å": "none (the nearest is H at 2.88)", "guest_moves_Å": 6.9, "film's_largest_move_Å": 1.7, "lesser_sites_passed": 3}, {"top_eV": 0.34, "top_is": "the highest point of a pull or a band, as no saddle converged", "neighbours_at_the_top_Å": "none (the nearest is H at 2.61)", "next_site_eV": -0.01, "neighbours_there_Å": "none (the nearest is H at 3.22)", "guest_moves_Å": 7.4, "film's_largest_move_Å": 0.7}], "film's_bonds_changed_at_the_end": "none", "lasting_change_in_the_film_eV": 0.0}}}, "run_times": ["further relaxations at one charge, in r²SCAN at the searches' cutoff, in our DFT code, 4 runs (145 atoms): 718 to 2,098 s each on 8 vCPUs (AMD EPYC 9755, Intel Xeon).", "a stretch of the search for hops, in r²SCAN at the searches' cutoff, in our DFT code, 6 runs (145 atoms): 3,838 to 7,431 s each on 16 vCPUs (AMD EPYC, Intel Xeon).", "single points in r²SCAN, with the search for lower states, in our DFT code, 10 runs (144 to 145 atoms): 101 to 767 s each on 8 vCPUs (AMD EPYC, Intel Xeon).", "single points in r²SCAN, then r²SCAN+rVV10, then PBEsol, with the search for lower states, in our DFT code, 10 runs (145 atoms): 74 to 314 s each on 8 vCPUs (AMD EPYC, Intel Xeon).", "single points in HSE06, then DD-PBE0, with the search for lower states, in our DFT code, 10 runs (145 atoms): 16 to 28 s each on one H100.", "relaxations of the film with the guest taken out, in r²SCAN at the searches' cutoff, in our DFT code, 4 runs (144 atoms): 62 to 614 s each on 4 vCPUs (AMD EPYC, Intel Xeon)."]}